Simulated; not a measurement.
{"material": "amorphous SiO₂/largely crystalline HfO₂ with an oxide layer of 75% Rb and 25% Ta", "family": "dipole layers between amorphous silica and largely crystalline hafnia", "design": {"dopant": "Ta", "codopant": "Rb", "share": 75}, "added_cations_1e14_per_cm2": {"Rb": 5.44, "Ta": 1.81}, "method": "Learned potentials made this structure. NEP89 quenched the two films, and PET-MAD relaxed them, and then, with every mass set to 25 u, melted the middle of the stack at 5000 K, held it at 3200 K for 4.5 ps, cooled it to 1400 K in 9 ps and then to 100 K, and relaxed it. r²SCAN at 500 eV (PAW, Γ point, dipole correction) then relaxed it for up to 12 steps, towards 0.12 eV/Å. Atoms tagged 0 stayed where the potentials put them, and those tagged 2 moved as one body. The undoped stacks' and crystalline oxides' values were calculated beforehand in the DFT code, with the same PAW files. A threshold shift is the vacuum step of a blank, which is the same stack with a layer of HfO₂, less this stack's.", "check_against_measurements": "This method missed its check: for six elements, differences between mean shifts were 0.32 V off, where 0.25 was allowed and predicting no change gives 0.44. That supports a large change's direction, and not its size. The other quantities are unchecked. No measured shift was compared for Rb.", "limits": "There is no silicon channel, gate metal or fixed charge, and the layer was put at the interface by hand. The potentials have no explicit long-range electrostatics. PET-MAD's energies favour large dipoles more than r²SCAN's do, so it probably exaggerates differences between layers. The slab's free faces can set its gap. The melt's height is fixed by an assumed volume for each oxide, which the added thickness mostly repeats.", "note": "This is one small glass. Its step scatters from glass to glass by 0.6 to 1.2 V, depending on the layer, so only the mean of many is a prediction. A state's shares are as the DFT code divides it among the atoms, and another division would give other shares.", "zero_of_the_shifts": "The blank only adds HfO₂ to HfO₂, which should shift nothing, yet its vacuum step lies 0.26 ± 0.05 V from that of the stack with no layer, for an unknown cause. So the zero of these shifts is unsure by about that much, and those from the blank were mostly more negative than the measured ones.", "threshold_shift_of_all_cells_V": {"mean": -1.514, "standard_error": 0.102, "cells": 122, "mean_from_the_stack_with_no_layer": -1.242}, "r2SCAN": {"vacuum_step_hafnia_less_silica_eV": -0.189, "slab_gap_eV": 3.923, "highest_filled_state_shares": {"O": 0.96, "Si": 0.0, "Hf": 0.04, "Rb": 0.0, "Ta": 0.0}, "lowest_empty_state_shares": {"O": 0.6, "Si": 0.16, "Hf": 0.04, "Rb": 0.1, "Ta": 0.1}, "threshold_shift_V": -1.651, "largest_force_left_eV_per_angstrom": 0.524, "dopants": {"Rb": {"effective_coordination_number": 6.04, "oxygen_bond_angstrom": 2.904, "share_of_its_oxygens_on_Si": 0.53, "share_of_its_oxygens_on_Hf": 0.53}, "Ta": {"effective_coordination_number": 4.83, "oxygen_bond_angstrom": 1.927, "share_of_its_oxygens_on_Si": 0.5, "share_of_its_oxygens_on_Hf": 0.4}}, "Si_O_Si_bridges": 45, "oxygens_on_one_Si": 8, "O_O_bonds": 0}, "structure_from_the_learned_potentials": {"cell_angstrom": [10.5, 10.5, 30.0], "elements": "O Si O Si O O Si Si O Si O Si O O O O Si O O O O Si Si O O O Si O O O O O Si O O O O Si O O O O Si O O Si Si Si O O O Si O O Si O O O O O O Si Si O O O O O Si Si Si Si O Hf O O Hf O O O Hf Hf O O O Hf O Hf O Hf O O Hf O O O O Hf O O O O O Hf Hf O O Hf Hf O O Hf Hf O Hf O O Hf O O O O O O O O Hf O Hf O Hf O O O O O O Hf O O O Hf Hf Hf O Rb O O Rb Rb O Ta Rb O Ta Rb O Rb O O", "tags": "0011100001111100010101111001100101010111011010111111001101100000000000111122222221121211112122221211111121212222222221211112222111221212111121111111111111111111", "positions_angstrom": [[10.264, 2.8, 5.653], [2.263, 7.018, 7.198], [6.56, 5.512, 12.34], [7.204, 0.696, 12.28], [4.212, 6.946, 10.955], [3.798, 2.827, 8.442], [10.419, 5.594, 7.693], [8.931, 3.667, 6.162], [3.517, 6.931, 6.194], [7.786, 6.82, 15.02], [5.48, 1.86, 9.996], [4.175, 2.822, 10.014], [8.792, 4.13, 12.241], [3.986, 10.254, 10.429], [2.628, 7.058, 8.778], [5.298, 7.05, 8.018], [6.586, 6.3, 8.611], [8.832, 1.151, 12.293], [7.691, 7.498, 8.676], [8.807, 6.485, 10.914], [1.378, 5.684, 7.014], [2.929, 9.659, 14.135], [6.087, 9.529, 14.838], [8.974, 2.557, 10.12], [1.213, 0.218, 11.114], [4.754, 1.205, 6.501], [3.985, 2.627, 6.838], [6.669, 10.333, 11.015], [2.066, 8.785, 16.768], [5.816, 10.239, 8.472], [1.142, 0.468, 6.283], [6.574, 7.956, 14.711], [9.658, 3.0, 8.723], [3.196, 0.146, 12.841], [2.437, 2.69, 6.29], [2.611, 8.082, 13.674], [10.167, 6.987, 8.47], [8.163, 5.692, 12.196], [4.458, 4.223, 10.718], [6.762, 10.433, 13.611], [7.506, 3.908, 5.376], [1.871, 8.402, 10.751], [5.473, 0.25, 9.962], [3.308, 9.922, 7.593], [4.281, 5.423, 12.913], [5.055, 7.336, 6.431], [0.78, 9.448, 10.175], [9.068, 7.452, 9.599], [6.268, 5.748, 10.049], [6.852, 2.32, 12.081], [9.755, 8.819, 10.256], [5.191, 5.577, 11.327], [1.452, 8.335, 6.69], [1.031, 9.946, 8.69], [2.701, 7.071, 10.357], [3.019, 2.096, 10.932], [5.306, 8.948, 6.208], [1.883, 5.993, 11.318], [8.552, 6.504, 13.563], [5.923, 6.235, 5.566], [10.247, 4.506, 8.875], [1.723, 9.815, 7.268], [6.281, 4.722, 6.137], [6.855, 5.044, 7.626], [4.933, 3.802, 6.209], [8.547, 2.899, 7.545], [9.44, 5.187, 6.472], [0.447, 2.175, 8.138], [0.943, 2.064, 6.569], [4.836, 10.209, 7.166], [2.83, 0.53, 11.324], [8.428, 2.667, 11.633], [6.959, 6.46, 18.244], [9.604, 9.659, 19.995], [0.787, 6.366, 24.561], [0.782, 8.807, 24.622], [9.536, 2.419, 24.2], [2.532, 6.415, 22.602], [4.282, 6.364, 24.559], [2.533, 1.167, 22.618], [2.532, 7.661, 24.191], [2.731, 4.548, 20.023], [9.757, 3.808, 16.841], [9.533, 9.14, 22.809], [7.361, 2.601, 16.949], [6.035, 2.419, 24.2], [4.223, 10.421, 20.942], [6.111, 9.929, 20.25], [9.372, 1.135, 19.033], [5.788, 6.083, 19.982], [6.03, 6.419, 22.602], [6.046, 1.167, 19.209], [0.786, 5.002, 23.084], [2.533, 3.885, 22.803], [7.784, 8.808, 24.624], [0.784, 3.564, 24.619], [7.94, 10.295, 21.037], [9.533, 7.663, 24.193], [7.663, 5.414, 20.962], [10.284, 9.069, 18.178], [9.313, 3.821, 19.44], [3.862, 5.947, 19.16], [9.491, 6.013, 18.304], [9.518, 5.783, 20.347], [4.284, 10.254, 23.1], [0.702, 10.331, 20.983], [9.536, 6.415, 22.605], [0.452, 2.921, 18.126], [7.785, 10.255, 23.103], [6.035, 3.89, 22.805], [7.785, 1.122, 24.577], [2.534, 2.417, 24.2], [0.784, 10.254, 23.101], [9.537, 3.885, 22.801], [7.787, 5.002, 23.082], [0.787, 1.12, 24.577], [4.282, 8.806, 24.621], [9.411, 2.235, 20.748], [4.285, 1.12, 24.576], [6.295, 4.103, 18.986], [4.605, 4.633, 21.043], [6.537, 10.261, 16.181], [3.643, 2.586, 19.992], [6.035, 9.144, 22.813], [7.787, 3.564, 24.615], [6.034, 1.171, 22.618], [6.033, 7.662, 24.191], [0.897, 5.201, 20.895], [7.936, 0.732, 17.361], [2.063, 0.214, 18.641], [4.283, 5.001, 23.084], [2.533, 9.14, 22.81], [0.977, 2.476, 20.244], [9.534, 1.166, 22.619], [9.102, 7.76, 20.094], [7.782, 6.367, 24.555], [1.284, 1.701, 16.816], [2.461, 0.961, 20.416], [7.598, 2.651, 21.133], [1.956, 4.154, 18.236], [4.283, 3.562, 24.616], [7.975, 4.441, 17.601], [5.792, 2.845, 20.402], [8.505, 7.726, 17.966], [4.452, 9.58, 14.792], [1.168, 6.262, 16.695], [9.548, 0.256, 16.335], [7.632, 9.517, 18.598], [0.274, 2.638, 14.474], [9.887, 9.264, 13.729], [1.696, 5.255, 14.195], [2.628, 6.244, 13.069], [4.155, 1.97, 17.232], [8.817, 7.646, 15.956], [1.017, 10.222, 17.026], [5.885, 3.582, 14.41], [5.645, 8.061, 19.963], [4.493, 7.899, 17.336], [1.71, 10.364, 14.901], [7.378, 5.438, 15.752]]}, "structure_after_r2SCAN": {"cell_angstrom": [10.5, 10.5, 30.0], "elements": "O Si O Si O O Si Si O Si O Si O O O O Si O O O O Si Si O O O Si O O O O O Si O O O O Si O O O O Si O O Si Si Si O O O Si O O Si O O O O O O Si Si O O O O O Si Si Si Si O Hf O O Hf O O O Hf Hf O O O Hf O Hf O Hf O O Hf O O O O Hf O O O O O Hf Hf O O Hf Hf O O Hf Hf O Hf O O Hf O O O O O O O O Hf O Hf O Hf O O O O O O Hf O O O Hf Hf Hf O Rb O O Rb Rb O Ta Rb O Ta Rb O Rb O O", "tags": "0011100001111100010101111001100101010111011010111111001101100000000000111122222221121211112122221211111121212222222221211112222111221212111121111111111111111111", "positions_angstrom": [[10.264, 2.8, 5.653], [2.263, 7.018, 7.198], [6.639, 5.527, 12.303], [7.3, 0.669, 12.246], [4.21, 6.9, 10.968], [3.798, 2.827, 8.442], [10.419, 5.594, 7.693], [8.931, 3.667, 6.162], [3.517, 6.931, 6.194], [8.048, 6.88, 14.922], [5.512, 1.843, 9.979], [4.19, 2.78, 10.035], [8.851, 4.132, 12.214], [4.057, 10.199, 10.458], [2.628, 7.058, 8.778], [5.298, 7.05, 8.018], [6.586, 6.3, 8.611], [8.915, 1.169, 12.247], [7.691, 7.498, 8.676], [8.848, 6.438, 10.827], [1.378, 5.684, 7.014], [2.998, 9.554, 14.42], [6.28, 9.528, 14.838], [8.968, 2.558, 10.102], [1.301, 0.176, 11.156], [4.754, 1.205, 6.501], [3.985, 2.627, 6.838], [6.766, 10.333, 10.965], [2.654, 9.067, 16.071], [5.816, 10.239, 8.472], [1.142, 0.468, 6.283], [6.781, 7.954, 14.762], [9.658, 3.0, 8.723], [3.324, -0.068, 12.915], [2.437, 2.69, 6.29], [2.681, 8.011, 13.712], [10.167, 6.987, 8.47], [8.237, 5.696, 12.141], [4.498, 4.185, 10.72], [6.95, 10.342, 13.546], [7.506, 3.908, 5.376], [1.877, 8.365, 10.743], [5.514, 0.233, 9.974], [3.308, 9.922, 7.593], [4.373, 5.387, 12.915], [5.055, 7.336, 6.431], [0.821, 9.452, 10.187], [9.08, 7.472, 9.583], [6.262, 5.742, 10.035], [6.908, 2.291, 12.086], [9.782, 8.824, 10.256], [5.225, 5.544, 11.339], [1.452, 8.335, 6.69], [1.031, 9.946, 8.69], [2.706, 7.034, 10.358], [3.118, 2.011, 11.022], [5.306, 8.948, 6.208], [1.901, 5.946, 11.301], [8.698, 6.588, 13.419], [5.923, 6.235, 5.566], [10.247, 4.506, 8.875], [1.723, 9.815, 7.268], [6.281, 4.722, 6.137], [6.855, 5.044, 7.626], [4.933, 3.802, 6.209], [8.547, 2.899, 7.545], [9.44, 5.187, 6.472], [0.447, 2.175, 8.138], [0.943, 2.064, 6.569], [4.836, 10.209, 7.166], [2.938, 0.425, 11.454], [8.467, 2.674, 11.623], [7.509, 6.495, 18.07], [10.256, 9.682, 19.733], [1.426, 6.362, 24.319], [1.421, 8.804, 24.381], [10.176, 2.416, 23.958], [3.172, 6.411, 22.36], [4.921, 6.361, 24.317], [3.173, 1.163, 22.376], [3.172, 7.657, 23.949], [3.349, 4.57, 19.802], [10.236, 3.892, 16.626], [10.172, 9.136, 22.567], [7.834, 2.668, 16.72], [6.675, 2.416, 23.958], [4.853, 10.451, 20.662], [6.767, 9.936, 20.071], [9.902, 1.137, 18.832], [6.398, 6.1, 19.804], [6.669, 6.415, 22.36], [6.726, 1.163, 18.938], [1.425, 4.998, 22.842], [3.173, 3.881, 22.561], [8.424, 8.804, 24.382], [1.423, 3.56, 24.377], [8.604, 10.296, 20.816], [10.173, 7.659, 23.951], [8.286, 5.429, 20.724], [10.929, 9.046, 17.884], [9.927, 3.851, 19.268], [4.453, 6.023, 19.014], [10.037, 6.036, 18.084], [10.13, 5.818, 20.134], [4.923, 10.25, 22.858], [1.347, 10.323, 20.737], [10.176, 6.411, 22.364], [0.98, 3.146, 17.946], [8.424, 10.252, 22.861], [6.674, 3.886, 22.563], [8.424, 1.118, 24.335], [3.174, 2.413, 23.959], [1.423, 10.25, 22.859], [10.177, 3.882, 22.559], [8.426, 4.998, 22.84], [1.426, 1.116, 24.335], [4.921, 8.802, 24.379], [10.014, 2.244, 20.538], [4.924, 1.116, 24.334], [6.869, 4.116, 18.784], [5.227, 4.598, 20.812], [6.883, 10.329, 16.104], [4.251, 2.579, 19.693], [6.674, 9.14, 22.571], [8.427, 3.56, 24.373], [6.674, 1.167, 22.376], [6.672, 7.658, 23.949], [1.522, 5.205, 20.649], [8.3, 0.818, 17.261], [2.678, 0.139, 18.326], [4.923, 4.997, 22.842], [3.172, 9.136, 22.568], [1.592, 2.457, 19.939], [10.174, 1.162, 22.378], [9.748, 7.792, 19.866], [8.421, 6.363, 24.313], [1.721, 1.803, 16.703], [3.06, 0.945, 20.113], [8.197, 2.634, 20.888], [2.545, 4.292, 17.997], [4.922, 3.559, 24.375], [8.443, 4.504, 17.36], [6.38, 2.853, 20.181], [9.044, 7.744, 17.778], [4.675, 9.631, 14.828], [1.714, 6.487, 16.54], [9.966, 0.309, 16.233], [8.225, 9.514, 18.424], [0.464, 2.678, 14.287], [10.071, 9.347, 13.563], [1.84, 5.19, 14.161], [2.716, 6.221, 13.031], [4.647, 1.896, 16.978], [9.18, 7.686, 15.755], [1.39, 10.418, 16.714], [6.062, 3.715, 14.39], [6.291, 8.075, 19.842], [4.608, 8.357, 17.693], [1.712, 10.629, 14.69], [7.729, 5.459, 15.614]]}, "run_times": ["melt and quench of 2 cells with the learned potential PET-MAD, 64 runs (160 atoms): 2,483 to 6,581 s each on 4 vCPUs (AMD EPYC, Intel Xeon).", "r²SCAN relaxation, 122 runs (160 atoms): 119 to 1,539 s each on 16 vCPUs (AMD EPYC, Intel Xeon).", "HSE06 single point, 3 runs (160 atoms): 380 to 467 s each on 16 vCPUs (AMD EPYC)."]}